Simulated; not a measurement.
{"formula": "AgRhCl4", "space_group": "C2/m", "property": "band gap", "method": {"name": "HSE06, without phonons or spin–orbit coupling, but for the values that name the coupling", "program": "dft", "known_error": "In our tests on 13 compounds of Ru, Rh or Os without moments, to which it gave under 2.3 eV, HSE06's gap was always wider than the measured one, by 0.35 eV on average."}, "notes": ["HSE06's band edges were sought on its k-mesh, at points where the ground state's bands lie at or near their edges, and where its own levels pointed to a narrower gap. So a place that symmetry doesn't fix is usually taken from those bands, and is only rough.", "Coordinates of k are in the reciprocal axes of the conventional cell."], "structure": {"cell": {"a": 10.988, "b": 3.526, "c": 6.916, "beta": 103.11}, "sites": [["Ag", "2a", 0, 0, 0], ["Rh", "2d", 0, 0.5, 0.5], ["Cl", "4i", 0.1197, 0, 0.4138], ["Cl", "4i", 0.3739, 0, 0.1759]], "relaxed_in": "r²SCAN+rVV10", "starting_structure": "a calculated one from the Alexandria database"}, "values": {"band_gap_eV": 1.91, "gap_type": "indirect", "valence_top_at": "zone-boundary point k = (1, 0, 0)", "conduction_bottom_at": "near k = (1.01, 0.27, −0.07)", "least_direct_gap_eV": 2.3, "least_direct_gap_at": "near k = (1, 0.34, −0.49)", "band_gap_with_spin_orbit_eV": 1.91}, "ground_state": {"method": "r²SCAN+rVV10", "program": "dft", "energy_above_hull_meV_per_atom": 41, "band_gap_eV": 0.73, "magnetic_order": "none"}, "notes_on_the_results": {"notes": ["Spin–orbit coupling doesn't change the gap in r²SCAN on this structure, and so is taken not to change HSE06's."]}, "run_times": {"this_property": ["HSE06 single point with band energies (6 atoms, 128 k-points, bands at 3 k-points): 22 s on 16 vCPUs (Intel Xeon).", "r²SCAN single point, 2 runs (6 atoms): 6 s (80 k-points) and 10 s (384 k-points) on 4 vCPUs (Intel Xeon).", "r²SCAN single point with band energies (6 atoms, 200 k-points, bands at 283 k-points): 11 s on 16 vCPUs (Intel Xeon).", "r²SCAN single point with band energies, 2 runs (6 atoms, 200 k-points): 6 s (bands at 15 k-points) and 13 s (bands at 50 k-points) on 4 vCPUs (Intel Xeon).", "r²SCAN+SOC single point with band energies (6 atoms, 120 k-points, with a search for the band edges over many further k-points): 9 s on 16 vCPUs (Intel Xeon).", "Together these used 14 vCPU-minutes.", "Of these, the runs added for a study of the band edges with spin–orbit coupling (methods run: r²SCAN, r²SCAN+SOC) used 7.7 vCPU-minutes.", "A calculation may also rest on runs that weren't added for it."]}}